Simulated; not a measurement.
{"formula": "Pd4Cu2Au3", "space_group": "C2/m", "property": "plasma frequency and Fermi velocity", "method": {"name": "r²SCAN", "program": "The DFT code and BoltzTraP2 26.3.1", "known_error": "In our tests on 28 metals, its plasma frequencies missed the measured ones by 13% in the median and were mostly too high, most of all in the magnets Fe and FeSn, at 1.7 and 2.6 times the measured."}, "notes": ["BoltzTraP2 interpolated the bands from 3232 irreducible k-points. The sums over the Fermi surface are at 300 K, without spin–orbit coupling. The plasma frequency is Drude's, unscreened. All electrons are taken to have one mean free path λ, which isn't calculated. Correlations that make electrons heavier are left out."], "structure": {"cell": {"a": 11.609, "b": 2.834, "c": 8.501, "beta": 104.05}, "sites": [["Pd", "4i", 0.0088, 0, 0.329], ["Pd", "4i", 0.3298, 0, 0.1109], ["Cu", "4i", 0.3334, 0, 0.7851], ["Au", "2a", 0, 0, 0], ["Au", "4i", 0.3307, 0, 0.433]], "relaxed_in": "r²SCAN", "starting_structure": "a calculated one from the Alexandria database"}, "values": {"plasma_frequency_eV": 5.57, "rms_fermi_velocity_1e5_m_per_s": 6.76, "resistivity_times_mean_free_path_1e-16_ohm_m2": 11.5, "lowest_plasma_frequency_eV": 4.84, "highest_plasma_frequency_eV": 6.06, "resistivity_times_mean_free_path_along_best_axis_1e-16_ohm_m2": 9.26, "resistivity_times_mean_free_path_along_worst_axis_1e-16_ohm_m2": 14.2}, "ground_state": {"method": "r²SCAN", "program": "dft", "energy_above_hull_meV_per_atom": 35, "magnetic_order": "none"}, "notes_on_the_results": {"notes": ["The plasma frequency is 6.06 eV along b, 5.75 at 14° from [10−1] and 4.84 at 4° from [101], with a root mean square of 5.57. On their own k-mesh, these sums have 0.39 states per eV and atom at the Fermi level.", "The resistivity times λ is 9.26 × 10⁻¹⁶ Ω m² along b, 12.2 at 12° from c and 14.2 at 12° from the normal to the bc plane, with a harmonic mean of 11.5."]}, "run_times": {"this_property": ["r²SCAN single point with band energies, 11 runs (9 atoms, 400 k-points): from 12 s (bands at 427 k-points) to 32 s (bands at 808 k-points) on 16 vCPUs (AMD EPYC), summing to 4.3 min.", "BoltzTraP2, band interpolation and Boltzmann transport, 3 runs (9 atoms, 10 bands): from 11 s (427 irreducible k-points) to 15 s (1,226 irreducible k-points) on 4 vCPUs (AMD EPYC), summing to 39 s.", "BoltzTraP2, band interpolation and Boltzmann transport (9 atoms, 10 bands, 3,232 irreducible k-points): 36 s on 32 vCPUs (AMD EPYC).", "Together these used 91 vCPU-minutes."]}}